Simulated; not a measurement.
{"formula": "CrSbS3", "space_group": "P2_1/m", "property": "Bader charges", "method": {"name": "r²SCAN+rVV10, with Bader's analysis of the density", "program": "our DFT code", "known_error": "In our tests on over 100 crystals, our DFT code's and VASP's mean charges of an element differed by 0.01 e in the median, and by about 0.3 e at most, in perchlorates, where our DFT code's match a calculation with all the electrons."}, "notes": ["Sites are numbered by element in the order of the structure's list, and are given only where an element's atoms differ by 0.05 e or more.", "A Bader charge is not an oxidation state: in a salt it's usually smaller, and in an alloy it also counts how the atoms share the space.", "Our own script averages the atoms' charges, and gives any maximum of the density on a bond between two like atoms of a non-metal or metalloid to those atoms.", "The values leave out spin–orbit coupling.", "The remaining notes are on the crystal's structure and ground state.", "Without a U, the gap in r²SCAN+rVV10 of a compound with moments on an open d shell can be several times too narrow.", "r²SCAN+rVV10 can choose the wrong magnetic order, or give one to a crystal that really has none."], "caution": "The crystal's structure or ground state is in some doubt; see the notes after the results.", "structure": {"cell": {"a": 6.513, "b": 3.62, "c": 9.01, "beta": 90.33}, "sites": [["Cr", "2e", 0.0708, 0.25, 0.1685], ["Sb", "2e", 0.4192, 0.25, 0.8013], ["S", "2e", 0.0751, 0.25, 0.6796], ["S", "2e", 0.3872, 0.25, 0.3366], ["S", "2e", 0.8008, 0.25, 0.9858]], "relaxed_in": "r²SCAN+rVV10", "starting_structure": "a calculated one from the Alexandria database"}, "values": {"mean_charges_e": {"Cr": 1.38, "Sb": 1.26, "S": -0.88}, "charges_of_unlike_sites_e": {"S1": -0.85, "S2": -0.8, "S3": -0.99}, "mean_basin_volumes_Å3": {"Cr": 10.2, "Sb": 19.8, "S": 25.4}}, "ground_state": {"method": "r²SCAN+rVV10", "program": "our DFT code", "energy_above_hull_meV_per_atom": 83, "magnetic_order": "ferromagnetic", "kind_of_order_is_decided_in_this_method": false}, "notes_on_the_results": {"notes": ["The remaining notes are on the crystal's structure and ground state.", "The crystal lies 83 meV per atom above another structure of this formula, one from the Materials Project in space group Pnma.", "The magnetic order is undecided, since the lowest states are too close to rank with confidence.", "The gap depends on the order: in r²SCAN+rVV10 and on the same k-points, another state, with opposed spins and no net moment, has a gap that is 0.20 eV wider."]}, "run_times": {"this_property": ["Our DFT code, r²SCAN+rVV10 single point with Bader charges (10 atoms, 160 k-points, spin-polarised): 22 s on 16 vCPUs (AMD EPYC)."]}}